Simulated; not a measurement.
{"formula": "AgGaS2", "space_group": "I-42d", "property": "relaxed structure and ground state", "method": {"name": "LAK", "program": "VASP 6.6.1", "in_general": "The crystal is relaxed with density functional theory in VASP, a plane-wave PAW code, using LAK, a meta-GGA functional, with spin. DFT starts from a learned potential's guess (PET-MAD or PET-OMat) where that lies near the starting structure, and from the starting structure too where the guess goes far. A few collinear magnetic orders are tried wherever a moment survives, and the relaxation keeps the starting symmetry unless such an order lowers it. All this is at 0 K, for perfectly ordered crystals, without zero-point energy, spin–orbit coupling, a Hubbard U or long-range dispersion forces. VASP gives the energies, forces and stresses, and our own optimiser moves the atoms and the cell, with the stress corrected for the finite cutoff."}, "structure": {"cell": {"a": 5.891, "c": 10.463}, "sites": [["Ag", "4a", 0, 0, 0], ["Ga", "4b", 0, 0, 0.5], ["S", "8d", 0.2965, 0.25, 0.125]], "relaxed_in": "LAK", "starting_structure": "a measured one from the Crystallography Open Database", "before_relaxation": {"space_group": "I-42d", "cell": {"a": 5.743, "c": 10.26}, "sites": [["Ag", "4a", 0, 0, 0], ["Ga", "4b", 0, 0, 0.5], ["S", "8d", 0.28, 0.25, 0.125]]}}, "values": {"volume_Å3_per_atom": 22.69, "density_g_per_cm3": 4.42, "formation_energy_eV_per_atom": -0.735, "band_gap_eV": 1.91, "least_direct_gap_eV": 1.91, "magnetic_order": "none"}, "measured": ["Measured at an unlisted temperature: a = 5.743 Å and c = 10.260 Å (Hahn et al., Zeitschrift für anorganische und allgemeine Chemie, 1953; COD 1509348). The relaxed volume is 7.3% larger. In the measured cell, the relaxed fractional coordinates put every atom within 0.10 Å of its measured place."], "notes_on_the_results": {"notes": ["Relaxed AgGaS₂: space group I-42d, 8 atoms in the primitive cell, 22.69 Å³ per atom, 4.42 g/cm³", "Neighbours: Ag has 4 S at 2.63 Å [AgS₄ tetrahedron, angles 104 to 120°]. Ga has 4 S at 2.31 Å [GaS₄ tetrahedron]. S has 2 Ga at 2.31 Å (117° apart) and 2 Ag at 2.63 Å. The shortest Ag–Ag distance is 3.94 Å, Ag–Ga 3.94 Å and Ga–Ga 3.94 Å.", "Formation energy: −0.735 eV per atom, from fcc Ag (space group Fm-3m), α-Ga (space group Cmce) and orthorhombic S₈ (space group Fddd).", "Magnetism: no moments survive from a start with parallel spins.", "Band gap (LAK): 1.91 eV, direct, at Γ."]}, "run_times": {"this_calculation": ["VASP, LAK single point, 2 runs (8 atoms): 1.9 min (5×5×5 k-mesh) and 2.3 min (32 k-points, spin-polarised, light settings) on 4 vCPUs (AMD EPYC).", "The learned potential PET-OMat, finite-difference Hessian to precondition DFT's relaxation (8 atoms): 7 s on 4 vCPUs (Intel Xeon).", "VASP, LAK relaxation (8 atoms, 32 k-points, 4 steps): 6.4 min on 4 vCPUs (AMD EPYC).", "VASP, LAK single point with band energies (8 atoms, 75 k-points, bands at 41 k-points): 4.1 min on 4 vCPUs (AMD EPYC).", "Together these used 59 vCPU-minutes."]}}